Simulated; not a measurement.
{"formula": "BiSiSe3", "space_group": "R-3", "property": "point defect", "of": {"defect": "Se vacancy"}, "method": {"name": "HSE06 supercell at one k-point, with the atoms held where r²SCAN+rVV10 left them after a search in PBEsol, and corrected for its size", "program": "VASP 6.6.1, with our DFT code for the band gap and the permittivities, and pydefect 0.10.1 for the correction", "known_error": "Seven anion vacancies' levels were 0.5 eV from measured ones on average."}, "notes": ["Charges from +2 to −4 were calculated, in a supercell of 50 atoms whose images lie 10.4 Å apart. There, at one mean-value k-point, away from Γ, VASP relaxed 13 defect structures with PBEsol, and then, with r²SCAN+rVV10, the best at each charge that the defect held. A relaxation stops, often at its first step in the second functional, once it is predicted to gain under 4 meV more in the first or 8 meV in the second, and that gain is counted. One that runs out of steps may have up to 50 meV left. The size correction (after Kumagai and Oba) uses a static permittivity of 7 to 29 by axis.", "The remaining notes are on the crystal's structure and ground state.", "The ground state's two gaps alone don't show whether spin–orbit coupling has inverted the bands.", "Without spin–orbit coupling, the gap in r²SCAN+rVV10 of a compound of Pb, Bi or Po can be far wider than the real one, as it is in PbTe and Bi₂Te₃.", "With spin–orbit coupling a gap in r²SCAN+rVV10 is usually too narrow, unless the bands are inverted, so it needn't be nearer the real one than the gap without."], "caution": "Some of these results are doubtful; see the notes after them.", "structure": {"cell": {"a": 6.797, "c": 20.546}, "sites": [["Bi", "6c", 0, 0, 0.1671], ["Si", "6c", 0, 0, 0.4442], ["Se", "18f", 0.0018, 0.3207, 0.5908]], "relaxed_in": "r²SCAN+rVV10", "starting_structure": "a guess, made by putting other elements into another crystal's structure, and relaxing or resizing it with learned potentials"}, "values": {"host_band_gap_eV": 1.3}, "ground_state": {"method": "r²SCAN+rVV10", "program": "our DFT code", "energy_above_hull_meV_per_atom": 0, "magnetic_order": "none"}, "notes_on_the_results": {"notes": ["VASP then ran HSE06 on six of the defect's structures and on the perfect cell, with the atoms held. Those are the states that were stable in r²SCAN or might become so, and the hybrid hasn't tested any other charge. The valence-band top is the perfect cell's highest level, moved by r²SCAN's step from its k-point to the true top, and the gap of 1.3 eV is HSE06's by our DFT code. These values leave out spin–orbit coupling, which narrows the ground state's gap by 0.52 eV.", "As the Fermi level rises through the gap, the defect's charge seems to go from +2 to 0, then −2. (+2/0) isn't settled, and came out 0.27 eV above the valence-band top and 1.03 eV below the conduction-band bottom. It takes more than one electron at once (negative U), and there the charge +1 lies 0.12 eV higher. (0/−2) isn't settled: at a charge of −1, its hole might trap itself in so polar a crystal, and no distortion that would trap it was calculated. Whatever that state's energy, the charges 0 and −2 cross 0.81 eV above the valence-band top and 0.49 eV below the conduction-band bottom. The charge of 0 may not be stable at all, since the state at a charge of −1 may lie lower.", "Counting from the valence-band top, the study from r²SCAN+rVV10's energies, in the same gap, has (+2/+1) at 0.08 eV; (+1/0) at 0.08 eV; (0/−2) unsettled at 0.75 eV.", "At a charge of 0, its nearest Si (at first 2.29 Å away) moves about 0.4 Å inwards. At a charge of −2, its nearest Si (at first 2.29 Å away) moves about 0.3 Å inwards. At a charge of +2, its nearest Si (at first 2.29 Å away) moves about 0.8 Å outwards, and one Se and one Si have formed a bond of 2.50 Å.", "That near the valence-band top, and at so high a charge, (+2/0) may not lie in the gap at all, given the error of the correction for the cell's size."]}, "run_times": {"this_property": ["Our DFT code, r²SCAN single point, 2 runs (10 atoms): 10 s (50 k-points) and 22 s (196 k-points) on 4 vCPUs (Intel Xeon).", "Our DFT code, r²SCAN single point with band energies, 2 runs (10 atoms, 50 k-points): 9 s (bands at 3 k-points) and 19 s (bands at 36 k-points) on 4 vCPUs.", "Our DFT code, HSE06 single point with band energies (10 atoms, 4×4×4 k-mesh, bands at 1 k-point): 2.0 min on 16 vCPUs (Intel Xeon).", "Our DFT code, r²SCAN single point with band energies (10 atoms, 81 k-points, bands at 4 k-points): 10 s on 4 vCPUs (Intel Xeon).", "Our DFT code, r²SCAN DFPT Γ-point phonons, permittivity and Born charges with their ground state (10 atoms, 98 k-points, further k-points of its own for the field's response): 97 s on 16 vCPUs (Intel Xeon).", "pydefect, finite-size charge corrections, 23 runs: 2 to 3 s each on 4 vCPUs, summing to 50 s.", "Its runs, timed or not, include those on the perfect crystal, and the semilocal search for the defect's structures."]}}